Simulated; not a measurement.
{"formula": "CaMg(AsO4)F", "space_group": "C2/c", "property": "band gap under pressure", "method": {"name": "r²SCAN, from cells of slightly less and more volume with the shape and atoms relaxed, at 0 K", "program": "dft", "known_error": "In our tests of r²SCAN on nine mostly stiff crystals without moments, the gap's dE/d ln V was on average 1.0 eV from the measured one and its dE/dP 7 meV per GPa, though a soft crystal's error per GPa can be many times that."}, "notes": ["The remaining notes are on the crystal's structure and ground state.", "The gap in r²SCAN is typically 20 to 30% too narrow, by our tests."], "caution": "Some of these results are doubtful; see the notes after them.", "values": {"gap_slope_with_pressure_meV_per_GPa": 52.9, "gap_slope_with_log_volume_eV": -4.82, "least_direct_gap_slope_with_log_volume_eV": -4.82, "hydrostatic_bulk_modulus_GPa": 91.2}, "structure": {"cell": {"a": 6.698, "b": 8.944, "c": 7.066, "beta": 113.42}, "sites": [["Ca", "4e", 0, 0.3322, 0.25], ["Mg", "4a", 0, 0, 0], ["As", "4e", 0, 0.6787, 0.25], ["O", "8f", 0.1133, 0.2152, 0.6203], ["O", "8f", 0.179, 0.438, 0.9231], ["F", "4e", 0, 0.0818, 0.25]], "relaxed_in": "r²SCAN", "starting_structure": "a calculated one from the Materials Project"}, "ground_state": {"method": "r²SCAN", "program": "dft", "energy_above_hull_meV_per_atom": 0, "band_gap_eV": 5.11, "magnetic_order": "none"}, "notes_on_the_results": {"notes": ["With 2% less and more volume (steps of 0.02 in ln V), and the shape and atoms relaxed, the pressure changes by +1.91 and −1.74 GPa, which is a bulk modulus of 91.2 GPa. Each 1% of volume changes a by 0.37%, b by 0.20% and c by 0.46%, and the angles too.", "The r²SCAN gap changes by +97 meV when squeezed and by −96 meV when stretched, so dE/d ln V is −4.82 eV and dE/dP is 52.9 meV per GPa.", "The gap stays direct, so the least direct gap has nearly the same slope.", "In this method a strain lowers the structure's energy, so it is mechanically unstable, and these results are for it with its symmetry kept.", "The remaining notes are on the crystal's structure and ground state.", "The crystal's relaxation began in space group Cc with 16 atoms in the primitive cell, and ended within 0.03 Å of the higher symmetry of space group C2/c."]}, "run_times": {"this_property": ["r²SCAN relaxation in a fixed cell, 7 runs (16 atoms, 245 k-points): from 14 s (1 step) to 27 s (4 steps) on 16 vCPUs (AMD EPYC), summing to 2.5 min.", "r²SCAN single point with band energies (16 atoms, 48 k-points, bands at 51 k-points): 15 s on 4 vCPUs (AMD EPYC).", "r²SCAN single point with band energies, 2 runs (16 atoms, 48 k-points): 8 s (bands at 60 k-points) and 8 s (bands at 58 k-points) on 16 vCPUs (AMD EPYC).", "Together these used 45 vCPU-minutes."]}}